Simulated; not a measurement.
{"formula": "Ti2Ta3Rh", "space_group": "C2/m", "property": "plasma frequency and Fermi velocity", "method": {"name": "r²SCAN", "program": "The DFT code and BoltzTraP2 26.3.1", "known_error": "In our tests on 28 metals, its plasma frequencies missed the measured ones by 13% in the median and were mostly too high, most of all in the magnets Fe and FeSn, at 1.7 and 2.6 times the measured."}, "notes": ["BoltzTraP2 interpolated the bands from 2225 irreducible k-points. The sums over the Fermi surface are at 300 K, without spin–orbit coupling. The plasma frequency is Drude's, unscreened. All electrons are taken to have one mean free path λ, which isn't calculated. Correlations that make electrons heavier are left out."], "structure": {"cell": {"a": 10.257, "b": 3.217, "c": 12.96, "beta": 110.31}, "sites": [["Ti", "4i", 0.0049, 0, 0.1313], ["Ti", "4i", 0.3292, 0, 0.4526], ["Ta", "4i", 0.0057, 0, 0.3754], ["Ta", "4i", 0.3303, 0, 0.2118], ["Ta", "4i", 0.3329, 0, 0.9594], ["Rh", "4i", 0.3334, 0, 0.7053]], "relaxed_in": "r²SCAN", "starting_structure": "a calculated one from the Alexandria database"}, "values": {"plasma_frequency_eV": 3.79, "rms_fermi_velocity_1e5_m_per_s": 3.1, "resistivity_times_mean_free_path_1e-16_ohm_m2": 11.5, "lowest_plasma_frequency_eV": 2.59, "highest_plasma_frequency_eV": 5.1, "resistivity_times_mean_free_path_along_best_axis_1e-16_ohm_m2": 6.59, "resistivity_times_mean_free_path_along_worst_axis_1e-16_ohm_m2": 22.2}, "ground_state": {"method": "r²SCAN", "program": "dft", "energy_above_hull_meV_per_atom": 91, "magnetic_order": "none"}, "notes_on_the_results": {"notes": ["The plasma frequency is 5.10 eV along b, 3.23 at 15° from the normal to the bc plane and 2.59 at 15° from c, with a root mean square of 3.79. On their own k-mesh, these sums have 0.96 states per eV and atom at the Fermi level.", "The resistivity times λ is 6.59 × 10⁻¹⁶ Ω m² along b, 15.7 at 8° from the normal to the bc plane and 22.2 at 8° from c, with a harmonic mean of 11.5."]}, "run_times": {"this_property": ["r²SCAN single point with band energies, 8 runs (12 atoms, 216 k-points): from 26 s (bands at 124 k-points) to 88 s (bands at 1,112 k-points) on 16 vCPUs (Intel Xeon), summing to 6.1 min.", "BoltzTraP2, band interpolation and Boltzmann transport, 4 runs (12 atoms, 13 bands): from 4 s (124 irreducible k-points) to 22 s (2,225 irreducible k-points) on 4 vCPUs (AMD EPYC), summing to 37 s.", "Together these used 1.7 vCPU-hours."]}}